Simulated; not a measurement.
{"formula": "PbCd2HfO6", "space_group": "R3", "property": "orbital make-up of the electronic states", "method": {"name": "r²SCAN, with Löwdin's projections of the states", "program": "our DFT code", "known_error": "In our tests on 61 crystals, our DFT code and VASP agreed within 0.05 eV on a centre and 1 point on a share nine times in ten, but another choice of orbitals often changes a share by 10 to 60% of itself, and typically moves a centre by 0.1 eV, or by 0.3 for an early metal's d and 0.7 for a metal's p."}, "notes": ["Our DFT code projects the states on free atoms' orbitals, made orthogonal by Löwdin's method, and our own script averages over energy, so counts and shares are approximate.", "A shell's centre is the mean energy of the middle 80% of its filled states, over all its element's atoms, and its marks are the means around their 10% and 90% points. Its count includes its share of the bonds, so a formally empty shell has one too.", "What a shell has below the lowest energy that is counted, as in the 2s bands of N, O and F, is left out, so its count can be short.", "In our tests against measurement (in arXiv:1505.05245 and arXiv:2007.11150), r²SCAN put the d states of Zn and Cd 1.6 to 3.2 eV too high.", "Energies are from the valence-band top, and states are counted down to −12 eV, or −17 for Pb 6s and Cd 4d. A shell may have gaps between its marks, so its centre is a mean and needn't be a level. Weight in a distant band can pull a mark far out, and the centre too.", "The shares of the highest filled and the lowest empty state are means over any states that are degenerate with them. Those within 0.3 eV can differ, since a flatter band nearby can outweigh that state.", "These states are calculated without spin–orbit coupling, which would split Hf 5d and Pb 6p.", "The remaining notes are on the crystal's structure and ground state.", "The gap of an oxide of Zn, Cd, In or tetravalent Sn in r²SCAN is often half the real one."], "caution": "Some of these results are doubtful; see the notes after them.", "structure": {"cell": {"a": 5.615, "c": 14.531}, "sites": [["Pb", "3a", 0, 0, 0], ["Cd", "3a", 0, 0, 0.2247], ["Cd", "3a", 0, 0, 0.7229], ["Hf", "3a", 0, 0, 0.4998], ["O", "9b", 0.0084, 0.6211, 0.7641], ["O", "9b", 0.0262, 0.395, 0.2616]], "relaxed_in": "r²SCAN", "starting_structure": "a calculated one from the Alexandria database"}, "values": {"filled_shells": {"Pb 6s": {"electrons_per_atom": 0.9, "centre_eV": -6.86, "lower_mark_eV": -7.4, "upper_mark_eV": -5.2}, "Pb 6p": {"electrons_per_atom": 0.9, "centre_eV": -3.43, "lower_mark_eV": -5.3, "upper_mark_eV": -1.6}, "Cd 4d": {"electrons_per_atom": 9.9, "centre_eV": -6.2, "lower_mark_eV": -6.5, "upper_mark_eV": -4.7}, "Hf 5d": {"electrons_per_atom": 1.7, "centre_eV": -2.92, "lower_mark_eV": -5.1, "upper_mark_eV": -1.2}, "O 2p": {"electrons_per_atom": 5.1, "centre_eV": -1.86, "lower_mark_eV": -4.8, "upper_mark_eV": -0.4}}, "shares_within_0.3_eV_of_the_valence_band_top_percent": {"O 2p": 91, "Cd 4d": 6, "Hf 5d": 1, "the rest": 2}, "shares_within_0.3_eV_of_the_conduction_band_bottom_percent": {"O 2p": 24, "Pb 6s": 18, "Pb 6p": 1, "the rest": 57}, "shares_of_the_highest_filled_state_percent": {"O 2p": 92, "Cd 4d": 7, "the rest": 1}, "shares_of_the_lowest_empty_state_percent": {"O 2p": 18, "Pb 6s": 18, "the rest": 63}}, "ground_state": {"method": "r²SCAN", "program": "our DFT code", "energy_above_hull_meV_per_atom": 39, "magnetic_order": "none"}, "notes_on_the_results": {"notes": ["The rest of the states lies in shells that aren't named, such as most elements' outer s, or in no orbital, as between the atoms. At the conduction-band bottom it is so large that the named shells are a poor description. Most metals' empty p shells aren't projected on, so their neighbours' counts and shares take in part of that weight."]}, "run_times": {"this_property": ["Our DFT code, r²SCAN single point with density of states (10 atoms, 6×6×6 k-mesh, 12×12×12 k-mesh for the density of states): 64 s on 16 vCPUs (Intel Xeon)."]}}